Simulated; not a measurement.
{"formula": "RbSb(AsO4)2", "space_group": "P-3", "property": "Bader charges", "method": {"name": "r²SCAN, with Bader's analysis of the density", "program": "our DFT code", "known_error": "In our tests on over 100 crystals, our DFT code's and VASP's mean charges of an element differed by 0.01 e in the median, and by about 0.3 e at most, in perchlorates, where our DFT code's match a calculation with all the electrons."}, "notes": ["Sites are numbered by element in the order of the structure's list, and are given only where an element's atoms differ by 0.05 e or more.", "A Bader charge is not an oxidation state: in a salt it's usually smaller, and in an alloy it also counts how the atoms share the space.", "Our own script averages the atoms' charges, and gives any maximum of the density on a bond between two like atoms of a non-metal or metalloid to those atoms.", "The values leave out spin–orbit coupling.", "The remaining notes are on the crystal's structure and ground state.", "The gap in r²SCAN is typically 20 to 30% too narrow, by our tests."], "structure": {"cell": {"a": 4.961, "c": 9.05}, "sites": [["Rb", "1a", 0, 0, 0], ["Sb", "1b", 0, 0, 0.5], ["As", "2d", "1/3", "2/3", 0.3007], ["O", "2d", "1/3", "2/3", 0.121], ["O", "6g", 0.0274, 0.3317, 0.3702]], "relaxed_in": "r²SCAN", "starting_structure": "a calculated one, made by putting other elements into a structure from the Materials Project or the Crystallography Open Database and relaxing it with the learned potential PET-OMat"}, "values": {"mean_charges_e": {"Rb": 0.91, "Sb": 3.2, "As": 2.85, "O": -1.23}, "charges_of_unlike_sites_e": {"O1": -1.18, "O2": -1.24}, "mean_basin_volumes_Å3": {"Rb": 28.6, "Sb": 8.6, "As": 8.0, "O": 16.5}}, "ground_state": {"method": "r²SCAN", "program": "our DFT code", "energy_above_hull_meV_per_atom": 0, "magnetic_order": "none"}, "notes_on_the_results": {"notes": ["The basins leave out 4% of the cell, where the density is under 0.001 electrons per bohr³."]}, "run_times": {"this_property": ["Our DFT code, r²SCAN single point with Bader charges (12 atoms, 243 k-points): 19 s on 4 vCPUs (Intel Xeon)."]}}